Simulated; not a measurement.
{"formula": "Y3Au7Si4", "space_group": "C2/m", "property": "relaxed structure and formation energy", "method": {"name": "r²SCAN", "program": "our DFT code", "known_error": "On alloys and other crystals with few anions or none in our tests, it missed measured formation enthalpies by 0.05 eV per atom and volumes by 1.5% on average. Its competing phases and elements may have used any of our builds. Put on one zero, their energies agreed within 0.13 meV per atom in nine of ten, but about one magnetic run in fifty ended in another state."}, "notes": ["A learned potential took the relaxation's first steps, and DFT finished it. No distortion of lower symmetry was looked for, except any that an order of spins or orbitals brings, so the crystal may be unstable against one.", "The values with spin–orbit coupling rest on a further run, with no atom moved. All the others leave it out. In our tests on six compounds, our DFT code and VASP differed by 0.01 eV per atom on average in the coupling's effect on the formation energy.", "The hull is built from a list of measured and predicted phases of these elements, in the same method. Most of those were relaxed by a learned potential and then loosely by DFT, which in a few left the potential's cell as it was.", "In our tests the cohesive energies of 22 transition metals missed by 0.4 eV per atom on average, and a compound carries its elements' errors in proportion.", "The states at the Fermi level are averaged over about 0.1 eV.", "A label such as Y1 counts that element's sites, in the structure's order.", "The formation energy is relative to hcp Y (ferromagnetic in r²SCAN, unlike the real metal; the moments lower that metal by about 40 meV per Y atom), fcc Au and diamond Si.", "Our list of phases has no other structure of this formula, so none was compared."], "values": {"formation_energy_eV_per_atom": -0.632, "energy_above_hull_meV_per_atom": 27, "cohesive_energy_eV_per_atom": 4.56, "band_gap_eV": 0.0, "states_at_fermi_level_per_eV_per_atom": 0.28, "unenhanced_sommerfeld_coefficient_mJ_per_K2_per_mol_of_atoms": 0.67, "density_g_per_cm3": 11.18, "volume_Å3_per_atom": 18.65, "magnetic_order": "none", "formation_energy_with_spin_orbit_eV_per_atom": -0.658, "band_gap_with_spin_orbit_eV": 0.0, "states_at_fermi_level_with_spin_orbit_per_eV_per_atom": 0.28, "dimensions_of_bonding": 3, "is_polar": false, "nearest_neighbours_Å": {"Au–Si": 2.47, "Y–Si": 3.06}, "neighbours": {"Y1": "6 Si (2 at 3.09 and 4 at 3.22 Å) and 10 Au (2 at 3.17, 4 at 3.42 and 4 at 3.43 Å)", "Y2": "4 Si (2 at 3.06 and 2 at 3.08 Å) and 10 Au at 3.08 to 3.40 Å [2 more Si at 3.66 to 3.71 Å]", "Au1": "2 Si at 2.60 Å (180° apart), 6 Au (4 at 2.98 and 2 at 3.05 Å) and 4 Y at 3.20 Å", "Au2": "3 Si (2 at 2.52 and 1 at 2.63 Å), 3 Au (2 at 2.89 and 1 at 3.05 Å) and 4 Y (1 at 3.14 and 3 at 3.17 Å)", "Au3": "4 Si (1 at 2.47, 1 at 2.63 and 2 at 2.64 Å), 1 Au at 2.76 Å and 5 Y (2 at 3.08, 1 at 3.40 and 2 at 3.43 Å) [2 more Au at 3.41 Å]", "Au4": "3 Si (1 at 2.57 and 2 at 2.68 Å), 5 Au (1 at 2.76, 2 at 2.89 and 2 at 2.98 Å) and 4 Y (1 at 3.12, 1 at 3.21 and 2 at 3.42 Å)", "Si1": "6 Au at 2.60 to 2.68 Å and 3 Y (2 at 3.08 and 1 at 3.09 Å)", "Si2": "5 Au at 2.47 to 2.63 Å and 4 Y (2 at 3.06 and 2 at 3.22 Å) [1 more Y at 3.66 Å]"}, "lowest_mixture_of_other_formulas": [{"formula": "Y2Au6Si3", "space_group": "P-62m", "share_of_atoms": 0.589, "formation_energy_eV_per_atom": -0.58, "structure_is_from": "Alexandria"}, {"formula": "YAu2Si", "space_group": "Pnma", "share_of_atoms": 0.214, "formation_energy_eV_per_atom": -0.753, "structure_is_by_analogy": true}, {"formula": "Y3Au4Si4", "space_group": "Immm", "share_of_atoms": 0.196, "formation_energy_eV_per_atom": -0.793, "structure_is_from": "OQMD"}], "energy_above_that_mixture_meV_per_atom": 27}, "structure": {"cell": {"a": 15.896, "b": 4.266, "c": 9.507, "beta": 125.88}, "sites": [["Y", "2a", 0, 0, 0], ["Y", "4i", 0.3146, 0, 0.3163], ["Au", "2c", 0, 0, 0.5], ["Au", "4i", 0.1559, 0, 0.4111], ["Au", "4i", 0.3184, 0, 0.962], ["Au", "4i", 0.4942, 0, 0.7129], ["Si", "4i", 0.1207, 0, 0.8373], ["Si", "4i", 0.3347, 0, 0.7195]], "relaxed_in": "r²SCAN", "before_relaxation": {"source": "a calculated one from the Alexandria database", "space_group": "C2/m", "cell": {"a": 15.958, "b": 4.309, "c": 9.537, "beta": 125.66}, "sites": [["Y", "2a", 0, 0, 0], ["Y", "4i", 0.3143, 0, 0.3151], ["Au", "2c", 0, 0, 0.5], ["Au", "4i", 0.1572, 0, 0.413], ["Au", "4i", 0.317, 0, 0.9629], ["Au", "4i", 0.4939, 0, 0.7126], ["Si", "4i", 0.1197, 0, 0.8376], ["Si", "4i", 0.3355, 0, 0.7218]]}}, "notes_on_the_results": {"notes": ["No lower state came from starting with parallel spins.", "Its electrons could fill whole bands, but these overlap the next by at least 1.36 eV."]}, "run_times": {"relaxation_and_ground_state": ["The learned potential PET-MAD, first guess at the structure, which DFT may not use (14 atoms): 22 s on 4 vCPUs (AMD EPYC).", "Our DFT code, r²SCAN single point, 4 runs (14 atoms): from 14 s (40 k-points, spin-polarised) to 20 s (135 k-points, spin-polarised, light settings) on 4 vCPUs, summing to 70 s.", "Our DFT code, r²SCAN single point (14 atoms, 400 k-points): 18 s on 16 vCPUs (AMD EPYC).", "Our DFT code, r²SCAN relaxation (14 atoms, 144 k-points, 7 steps): 4 s on one H100 GPU.", "Our DFT code, r²SCAN single point with band energies (14 atoms, 160 k-points, bands at 270 k-points): 3 s on one H100 GPU.", "Our DFT code, r²SCAN single point with density of states (14 atoms, 81 k-points, 648-point k-mesh for the density of states): 32 s on 4 vCPUs (AMD EPYC).", "Our DFT code, r²SCAN+SOC single point with density of states (14 atoms, 81 k-points, 648-point k-mesh for the density of states): 52 s on 16 vCPUs (AMD EPYC).", "Together these used 27 vCPU-minutes and 7 s of an H100."]}}